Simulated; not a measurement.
{"formula": "GeS2", "space_group": "Fdd2", "property": "band gap's change with temperature", "method": {"name": "the non-adiabatic theory of Allen, Heine and Cardona, with r²SCAN's electrons and harmonic phonons from displaced atoms in a supercell", "program": "VASP 6.6.1, with our DFT code for the Born charges and the electronic permittivity; UPET 0.3.1 for the learned potentials; phonopy 4.13.0 to test the phonons; and our own scripts for the force constants, the longest polar waves and Fröhlich's estimate", "known_error": "In our tests on tetrahedral group IV, III–V and II–VI semiconductors, 12 slopes near 300 K were typically 12% off measurement, mostly too gentle, and 15 zero-point shifts 40% off (most against the values in Miglio et al., arXiv:2011.12765), mostly too large in size, but other crystals may err far more: in LiH the method missed nearly all of the gap's measured fall from 0 to 300 K."}, "notes": ["The phonons were calculated in one supercell, of 54 atoms and with one wave vector for its electrons, and interpolated to a mesh of 12×12×12, with a correction for longer polar waves.", "A broadening of the levels by 20 meV leaves the polar phonons' part of the slope unsure by about 20%, and usually too steep.", "The interpolation has the atoms' dipoles but not their quadrupoles, which overstates the piezoelectric coupling to sound, and can steepen the gap's fall by a few hundredths of a meV/K.", "Each shift, and each change of the cell, is from the static crystal, whose atoms are at rest. A band edge's shift is positive upward in energy. The edges' wave vectors are the ground state's, and a real or warm crystal may order its valleys otherwise. Excitons, spin–orbit coupling and the phonons' anharmonicity are left out.", "The vibrations are calculated without rVV10, in the cell that was relaxed with it.", "Fröhlich's binding, αħω, is what the field of the polar phonons alone would give a carrier at its band edge, and is only for comparison. Its mass is the square of the mean of √m over directions and over the edge's bands, a polar phonon's energy from the edge.", "A band edge's k is in the reciprocal vectors of the cell that is given.", "The remaining notes are on the crystal's structure and ground state.", "The gap in r²SCAN+rVV10 is typically 20 to 30% too narrow, by our tests."], "caution": "Some of these results are doubtful; see the notes after them.", "values": {"slope_at_300_K_meV_per_K": null, "zero_point_shift_meV": null, "shift_at_300_K_meV": null}, "structure": {"cell": {"a": 11.761, "b": 22.524, "c": 6.886}, "sites": [["Ge", "8a", 0, 0, 0], ["Ge", "16b", 0.1242, 0.1124, 0.2664], ["S", "16b", 0.0498, 0.4258, 0.3033], ["S", "16b", 0.0596, 0.3716, 0.8174], ["S", "16b", 0.0908, 0.2712, 0.4115]], "relaxed_in": "r²SCAN+rVV10", "starting_structure": "a calculated one from the Materials Project"}, "ground_state": {"method": "r²SCAN+rVV10", "program": "our DFT code", "energy_above_hull_meV_per_atom": 6, "band_gap_eV": 2.72, "magnetic_order": "none"}, "notes_on_the_results": {"notes": ["No value is given.", "In r²SCAN a phonon branch is imaginary or nearly so between the wave vectors that were calculated.", "Either the crystal is close to a distortion or the interpolation fails, and harmonic averages can't be trusted.", "The run's numbers follow all the same, and may be far off.", "At a fixed lattice, zero-point motion moves the valence edge (at a point near k = (1, 1, 0.22)) by +146 meV and the conduction edge (at a point near k = (0, 0.5, 0.17)) by −152, and so the gap by −298.", "At 300 K these are +284, −285 and −569 meV.", "For comparison, the long-range field of polar phonons alone would bind a hole by 102 meV (α = 2.9, with ⟨√m⟩² = 5.1 electron masses), and an electron by 48 meV (α = 1.4, with ⟨√m⟩² = 1.2 electron masses).", "That is Fröhlich's αħω, with ε∞ = 4.8, ε₀ = 7.0 and a mean polar phonon of 35 meV.", "The phonons' mean energy is 29 meV.", "The atoms' root mean square displacements along one axis at 0 and 300 K are, in pm: S 6.1 and 16.5; Ge 4.5 and 13.4.", "The thermal expansion is left out, since in the learned potential PET-OMAD, which relaxes the structure in place of DFT, some modes change so steeply with strain that the approximation fails by 300 K, as it does near a soft mode or in a very anharmonic crystal.", "Taken at face value it gives a mean linear coefficient of 76.3 × 10⁻⁶/K.", "Without the expansion there are no totals.", "At a fixed lattice, the gap changes by −1.264 meV/K near 300 K.", "None of these shifts is settled.", "Halving that mesh moves the shifts at 0 and 300 K by 6 and 4 meV, and the slope by 0.02 meV/K.", "The valence edge's shift was taken 0.10 Å⁻¹ from it, at the nearest point that the sums' meshes hold, which makes it less sure.", "The conduction edge's shift was taken 0.09 Å⁻¹ from it, at the nearest point that the sums' meshes hold, which makes it less sure.", "Some phonons come out imaginary or next to zero from the interpolation, and the imaginary ones are left out.", "A second run, in a wider supercell, could outlast the 20 hours that a run is given here.", "In VASP's runs for the vibrations, the gap between the wave vectors of the ground state's edges is 2.77 eV before any shift.", "The remaining notes are on the crystal's structure and ground state.", "The crystal lies 6 meV per atom above another structure of this formula, a measured one (COD 1528803) in space group I-42d."]}, "run_times": {"this_property": ["Our DFT code, r²SCAN single point (18 atoms, 32 k-points): 16 s on 4 vCPUs (AMD EPYC).", "Our DFT code, r²SCAN DFPT permittivity and Born charges with their ground state (18 atoms, 32 k-points, further k-points of its own for the field's response): 17 s on 16 vCPUs (AMD EPYC).", "The learned potential PET-OMAD, relaxation, and quasi-harmonic phonons in supercells (18-atom unit cell): 2.2 min on 4 vCPUs (Intel Xeon).", "Our DFT code, r²SCAN+rVV10 single point with band energies, 3 runs (18 atoms, 20 k-points): from 14 s (bands at 1 k-point) to 22 s (bands at 10 k-points) on 4 vCPUs (AMD EPYC), summing to 54 s.", "Our DFT code, r²SCAN+rVV10 single point with band energies, 2 runs (18 atoms, 20 k-points): 13 s (bands at 34 k-points) and 14 s (bands at 31 k-points) on 16 vCPUs (AMD EPYC)."]}}